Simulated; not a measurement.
{"formula": "NaUVO6", "space_group": "P2_1/c", "property": "Bader charges", "method": {"name": "r²SCAN, with Bader's analysis of the density", "program": "our DFT code", "known_error": "In our tests on over 100 crystals, our DFT code's and VASP's mean charges of an element differed by 0.01 e in the median, and by about 0.3 e at most, in perchlorates, where our DFT code's match a calculation with all the electrons."}, "notes": ["Sites are numbered by element in the order of the structure's list, and are given only where an element's atoms differ by 0.05 e or more.", "A Bader charge is not an oxidation state: in a salt it's usually smaller, and in an alloy it also counts how the atoms share the space.", "Our own script averages the atoms' charges, and gives any maximum of the density on a bond between two like atoms of a non-metal or metalloid to those atoms.", "The values leave out spin–orbit coupling.", "The remaining notes are on the crystal's structure and ground state.", "Where empty 5f levels set the gap, that in r²SCAN can be far narrower than a hybrid functional's, and we haven't tested it against measurement.", "With spin–orbit coupling a gap in r²SCAN is usually too narrow, so it needn't be nearer the real one than the gap without."], "caution": "The crystal's structure or ground state is in some doubt; see the notes after the results.", "values": {"mean_charges_e": {"Na": 0.92, "U": 3.05, "V": 2.28, "O": -1.04}, "charges_of_unlike_sites_e": {"O1": -0.84, "O2": -0.95, "O3": -0.99, "O4": -1.17, "O5": -1.18, "O6": -1.12}, "mean_basin_volumes_Å3": {"Na": 9.6, "U": 14.2, "V": 7.1, "O": 16.3}}, "structure": {"cell": {"a": 6.072, "b": 8.306, "c": 10.412, "beta": 98.09}, "sites": [["Na", "4e", 0.0246, 0.2068, 0.3144], ["U", "4e", 0.4878, 0.0197, 0.1835], ["V", "4e", 0.3679, 0.6492, 0.9581], ["O", "4e", 0.1172, 0.6403, 0.988], ["O", "4e", 0.2025, 0.0829, 0.149], ["O", "4e", 0.2254, 0.0446, 0.7761], ["O", "4e", 0.37, 0.7107, 0.7888], ["O", "4e", 0.4408, 0.0629, 0.3978], ["O", "4e", 0.4582, 0.6531, 0.5083]], "relaxed_in": "r²SCAN", "starting_structure": "a calculated one from the Materials Project"}, "ground_state": {"method": "r²SCAN", "program": "our DFT code", "energy_above_hull_meV_per_atom": 0, "magnetic_order": "none"}, "notes_on_the_results": {"notes": ["The remaining notes are on the crystal's structure and ground state.", "The ground state's band edges weren't searched for again with spin–orbit coupling, so its gap with that may be too wide."]}, "run_times": {"this_property": ["Our DFT code, r²SCAN single point with Bader charges (36 atoms, 90 k-points): 35 s on 16 vCPUs (AMD EPYC)."]}}